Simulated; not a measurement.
{"fragment": "CH3NH2", "formula": "CH5N", "face": "NiAl(110)", "about": "Part of a network of reactions for the thermal atomic layer deposition of NiAl on itself. The slab was cut from the crystal at rev-vdW-DF2's lattice (a = 2.881 Å), and is 6.2 Å thick, with its lowest 50% of atoms held and Al and Ni outermost. In rev-vdW-DF2 it had the lowest surface energy of 8 endings of 5 low-index faces that aren't polar, each in its smallest cell, at chemical potentials midway between those of the film's equilibria with its two neighbouring solids. In rev-vdW-DF2's tests of this slab with Cl, CO and an adatom, a finer k-mesh than the energies' moved an energy of adsorption by up to 0.02 eV (1.2%), a wider cell (where the site was the same) by 0.01 eV (1.1%), and more held layers by 0.04 eV (2.9%), where the percentages are of those energies' mean size.", "method": "Plane-wave PAW DFT. rev-vdW-DF2 made the structures and vibrations, from starts that learned potentials proposed, and r²SCAN+rVV10, optB88-vdW and RPBE are single points on those structures. optB88-vdW is close kin to rev-vdW-DF2, so their agreement shows little, and RPBE has no dispersion, so it binds large fragments too weakly. A star marks what is adsorbed. Each fragment is alone in its cell on a clean face, where a film that grows is crowded and rough. Energies are electronic, with no zero-point energy unless they say so. The slab is Al32Ni32, with its lowest 32 atoms held, in a cell of 0.94 nm² by 22.5 Å, with a dipole correction. Its k-mesh is 2×2 shifted for structures and 3×3 for energies, which are extrapolated from a Gaussian smearing of 0.2 eV. Each energy had a search for lower electronic states. rev-vdW-DF2's also tested for a magnet, and the other methods have spin only where it found one. Free molecules and solids were relaxed in rev-vdW-DF2 too, in cells and meshes of their own, and each method has one cutoff for them and the slab. Atoms count as bonded within 1.22 times the sum of their covalent radii plus 0.1 Å, and hollows of different stacking aren't told apart. Wavenumbers are with the slab held still, so by the reduced mass the stretch of a bond to one of its atoms is too low, by up to about half where that atom is much the lighter.", "search": "The learned potential PET-MAD relaxed 40 starts, which were made by docking it at random sites. It then tried 16 changes to the lowest. Another learned potential relaxed 96 more starts. DFT relaxed 5 of the proposed structures.", "known_errors": ["Against 9 binding energies of H, O and small molecules on Ru, Rh and Ir, derived from measurements, the mean absolute error was 0.33 eV (29% of the mean size) in rev-vdW-DF2, 0.49 (43%) in r²SCAN+rVV10, 0.33 (29%) in optB88-vdW and 0.29 (25%) in RPBE. In rev-vdW-DF2, all of them were too strong. RPBE's error is mostly that of NH₃ and two alkanes, which it binds too weakly or not at all. In rev-vdW-DF2, 7 differences between them of over 0.2 eV (0.61 on average) were 25% off, and 100% had the right sign. So rev-vdW-DF2 missed our pass mark (0.2 eV and 25%, with differences under 50% off and 85% right in sign). Trends between faces are barely tested. No measured case had a halogen, a precursor or a large ligand, or was on Mo or a compound.", "A random 75 early fragments were searched again, about three times as hard and from another seed. In rev-vdW-DF2 that found a state over 0.1 eV lower (3% of a mean formation energy) in 6 of them, by at most 0.8 eV. The larger ones among them had had about 50 to 65 starts on PET-MAD, where later ones have 112."], "adsorption_energy_eV": {"reaction": "CH3NH2(g) → CH3NH2*", "rev-vdW-DF2": -1.08, "r²SCAN+rVV10": -1.19, "optB88-vdW": -1.11, "RPBE": -0.52, "range": "0.67 eV, 69% of their mean size (0.11 eV without RPBE)", "signs": "agree"}, "formation_energy_eV": {"reaction": "CH4(g) + NH3(g) → CH3NH2* + H2(g)", "rev-vdW-DF2": -0.04, "r²SCAN+rVV10": -0.04, "optB88-vdW": -0.08, "RPBE": 0.64, "range": "0.72 eV, 360% of their mean size (0.04 eV without RPBE)", "signs": "differ, but only by RPBE's"}, "desorption": {"about": "Whole, by detailed balance with an ideal gas, assuming that every collision sticks with no barrier, on 15 sites a nm². It may react sooner. The adsorbate's atoms vibrate harmonically on a rigid slab, with imaginary modes and those under 50 cm⁻¹ raised to that, which understates the entropy of what is loosely bound.", "°C": [200, 300, 400], "rev-vdW-DF2_zero_point_change_on_adsorbing_eV": 0.08, "free_energy_of_adsorption_at_10_Pa_eV": {"rev-vdW-DF2": [0.17, 0.41, 0.65], "r²SCAN+rVV10": [0.06, 0.3, 0.54], "optB88-vdW": [0.14, 0.38, 0.62], "RPBE": [0.73, 0.97, 1.21]}, "log10_rate_constant_per_s": {"rev-vdW-DF2": [5.9, 7.7, 8.9], "r²SCAN+rVV10": [4.8, 6.8, 8.1], "optB88-vdW": [5.7, 7.5, 8.7], "RPBE": [11.9, 12.6, 13.1], "range": [7.1, 5.8, 5.0], "range_without_RPBE": [1.1, 0.9, 0.8]}}, "in_rev-vdW-DF2": {"bonded": "N to 1 Al", "bonds_to_the_slab_Å": {"N5–Al(s)": [2.09]}, "own_bonds_Å": {"C1–H2": 1.1, "C1–H3": 1.1, "C1–H4": 1.1, "C1–N5": 1.48, "N5–H6": 1.03, "N5–H7": 1.03}, "bader_charge_e": -0.07, "bader_charges_e": {"C1": 0.29, "H2": 0.03, "H3": 0.03, "H4": 0.01, "N5": -1.18, "H6": 0.37, "H7": 0.37}, "work_function_eV": {"clean": 4.89, "with_it": 3.83}, "largest_move_of_a_slab_atom_Å": 0.18, "wavenumbers_cm-1": "49 78 116 189 213 325 579 964 977 994 1186 1279 1400 1441 1446 1571 2947 3024 3031 3290 3356", "poses_and_their_eV_above_it_on_the_structures_mesh": [["N to 1 Al", 0.0], ["N to 1 Al", 0.02], ["N to 1 Ni", 0.42]], "structure_Å": "C1 0.00 0.00 3.11; H2 0.99 0.40 2.85; H3 0.00 -1.07 2.87; H4 -0.20 0.15 4.18; N5 -1.02 0.67 2.26; H6 -1.96 0.32 2.46; H7 -1.05 1.68 2.45; Al(s) -0.84 0.54 0.18"}, "run_times": ["a search for a fragment's poses with the learned potential PET-MAD (71 atoms): 116 s on 16 vCPUs (AMD EPYC).", "relaxations with a learned potential, and not DFT (71 atoms): 8 s on one shared H100.", "rev-vdW-DF2 relaxation of a slab, 6 runs (64 to 71 atoms): 23 to 124 s each on 16 vCPUs (AMD EPYC).", "rev-vdW-DF2 single point on a slab, with a search for lower electronic states, 3 runs (64 to 71 atoms): 11 to 148 s each on 16 vCPUs (AMD EPYC).", "r²SCAN+rVV10 single point on a slab, with a search for lower electronic states, 2 runs (64 to 71 atoms): 71 to 75 s each on 16 vCPUs (AMD EPYC).", "optB88-vdW single point on a slab, with a search for lower electronic states, 2 runs (64 to 71 atoms): 18 to 29 s each on 16 vCPUs (AMD EPYC).", "RPBE single point on a slab, with a search for lower electronic states, 2 runs (64 to 71 atoms): 17 to 23 s each on 16 vCPUs (AMD EPYC).", "rev-vdW-DF2 force constants of an adsorbate by finite differences in the DFT code, 2 runs (71 atoms): 153 to 194 s each on 16 vCPUs (AMD EPYC)."]}